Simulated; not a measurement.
{"formula": "CaCuIn", "space_group": "Pnma", "property": "electric field gradients and quadrupole couplings", "method": {"name": "r²SCAN", "program": "dft", "known_error": "In our tests on 74 crystals, 83 quadrupole couplings of various elements lay typically 10% from the measured ones, and within 25% four times in five, though small ones can be far off."}, "notes": ["The gradients are for atoms at rest. Vzz is the tensor's principal value of largest size. A coupling is the size of eQVzz/h, for the isotope's tabulated quadrupole moment Q (Stone, IAEA, INDC(NDS)-0833, 2021).", "Spin–orbit coupling is left out, which can move the gradients at and beside In. In our tests it moved some heavy elements' by next to nothing, and Bi's in Bi₂Se₃ by over half."], "caution": "Some of these results are doubtful; see the notes after them.", "values": {"sites": {"Ca": {"Vzz_1e21_V_per_m2": 1.32, "asymmetry": 0.31, "isotope": "43Ca", "quadrupole_coupling_size_MHz": 1.3, "highest_NQR_line_MHz": 0.276}, "Cu": {"Vzz_1e21_V_per_m2": 3.92, "asymmetry": 0.15, "Vzz_axis": "at 73° to its shortest bond (to In)", "isotope": "63Cu", "quadrupole_coupling_size_MHz": 20.8, "highest_NQR_line_MHz": 10.5}, "In": {"Vzz_1e21_V_per_m2": -7.09, "asymmetry": 0.73, "isotope": "115In", "quadrupole_coupling_size_MHz": 132, "highest_NQR_line_MHz": 21.1}}}, "structure": {"cell": {"a": 7.272, "b": 4.503, "c": 8.084}, "sites": [["Ca", "4c", 0.0249, 0.25, 0.1812], ["Cu", "4c", 0.2853, 0.25, 0.8788], ["In", "4c", 0.1558, 0.25, 0.5634]], "relaxed_in": "r²SCAN", "starting_structure": "a calculated one from the Alexandria database"}, "ground_state": {"method": "r²SCAN", "program": "dft", "energy_above_hull_meV_per_atom": 30, "magnetic_order": "none"}, "notes_on_the_results": {"notes": ["Among the atoms of Cu, Vzz lies along 2 different directions.", "By Löwdin's projections, Cu's d orbitals hold 9.76 electrons, and dxy + dx²−y² − (dxz + dyz)/2 − dz² is −0.01, with z along the axis of Vzz. These counts move charge from anions to cations, so they compare only between sites with like neighbours, and to about 0.03 electron. A positive imbalance makes Vzz more positive, but uneven p orbitals, which aren't counted, often outweigh it.", "At Ca and In, a coarser mesh of k-points may change the gradient by up to a quarter, or by 0.04 × 10²¹ V/m² where it is small."]}, "run_times": {"this_property": ["r²SCAN single point with electric field gradients (12 atoms, 672 k-points): 20 s on 16 vCPUs (AMD EPYC).", "r²SCAN single point with electric field gradients (12 atoms, 320 k-points): 29 s on 4 vCPUs (AMD EPYC).", "r²SCAN single point (12 atoms, 320 k-points): 45 s on 4 vCPUs (AMD EPYC).", "Together these used 10 vCPU-minutes."]}}